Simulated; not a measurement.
{"series": "A free film of hexagonal (P-3m1) La2O3 with (01-11) faces, 6 layers of cations thick, in a 2×1 cell, at its crystal's own lattice, with n × (NH3 taken up) on each face of the cell", "what_changes": "the number n", "about": "These values are gathered from the members' own records, and the series may have further members that aren't given here. A pair of members is compared in the methods that have both. The methods disagree on it if two put it in opposite orders, each by more than any stated margin, and it's otherwise too close to tell if one is within that margin. Signs are counted likewise. A percentage is null where the mean size is within the margin. Agreement between methods doesn't show that they're right.", "quantities": [{"quantity": "the mean surface energy of its two faces, against free NH3 at 0 K, in J/m²", "methods_and_checks": ["Single points, in VASP unless another code is named, on r²SCAN+rVV10 structures that the learned potential PET-MAD searched, at 0 K with static nuclei. One-shot HSE06 is HSE06's energy and levels on r²SCAN+rVV10's orbitals, without self-consistency. r²SCAN+rVV10's adsorption energies of water, with no vibrations, against 10 heats measured on oxides' powders: 39% off on average (our mark is 25%), and 10 are too large in size; the changes between them are 59% off (mark 50%), and 26 of 33 go the right way. This missed our marks. r²SCAN+rVV10's adsorption energies of water and ammonia, with no vibrations, against 6 from thermal desorption off single faces of TiO2 and MgO: 24% off on average (our mark is 25%), and 5 are too large in size; the changes between them are 40% off (mark 50%), and 6 of 6 go the right way. This met our marks. r²SCAN+rVV10's surface energies with water, against 7 measured on powders: 62% off on average (our mark is 25%), and 0 are too large in size; the changes between them are 92% off (mark 50%), and 13 of 17 go the right way. This missed our marks. A search with twice the effort, from another seed, found a lower form, by over 0.02 J/m², in 3 of 34 films with an ending or moved ions that keep their phase. The largest gain was 0.09 J/m², or 8% of their mean surface energy. The records give the forms so found, but a film with no such start may have missed as much."], "members": [{"member": "n = 1", "r²SCAN+rVV10": 0.679, "r²SCAN": 0.532, "PBEsol": 0.534, "LDA": 0.605, "one-shot HSE06": 0.461}, {"member": "n = 3", "note": "Some of its molecules are on no cation, and its levels depend on how those are turned, so they aren't compared.", "r²SCAN+rVV10": 0.274, "r²SCAN": 0.208, "PBEsol": 0.206, "LDA": 0.118, "one-shot HSE06": 0.214}], "agreement": {"margin": 0.02, "all methods": {"on_each_member's_sign": {"agree": 2, "disagree": 0}, "on_each_pair's_order": {"agree": 1, "disagree": 0}}, "r²SCAN against r²SCAN+rVV10": {"on_each_member's_sign": {"agree": 2, "disagree": 0}, "on_each_pair's_order": {"agree": 1, "disagree": 0}, "mean_difference": -0.107, "mean_absolute_difference_as_percent_of_the_mean_size": 22.4, "mean_absolute_difference_in_changes_between_members_as_percent_of_their_mean_size": 20.0}, "PBEsol against r²SCAN+rVV10": {"on_each_member's_sign": {"agree": 2, "disagree": 0}, "on_each_pair's_order": {"agree": 1, "disagree": 0}, "mean_difference": -0.107, "mean_absolute_difference_as_percent_of_the_mean_size": 22.4, "mean_absolute_difference_in_changes_between_members_as_percent_of_their_mean_size": 19.0}, "LDA against r²SCAN+rVV10": {"on_each_member's_sign": {"agree": 2, "disagree": 0}, "on_each_pair's_order": {"agree": 1, "disagree": 0}, "mean_difference": -0.115, "mean_absolute_difference_as_percent_of_the_mean_size": 24.1, "mean_absolute_difference_in_changes_between_members_as_percent_of_their_mean_size": 20.2}, "one-shot HSE06 against r²SCAN+rVV10": {"on_each_member's_sign": {"agree": 2, "disagree": 0}, "on_each_pair's_order": {"agree": 1, "disagree": 0}, "mean_difference": -0.139, "mean_absolute_difference_as_percent_of_the_mean_size": 29.2, "mean_absolute_difference_in_changes_between_members_as_percent_of_their_mean_size": 39.0}}}, {"quantity": "the film's energy over the compound's usual crystal, against free NH3 at 0 K, in meV per cation", "methods_and_checks": ["Single points, in VASP unless another code is named, on r²SCAN+rVV10 structures that the learned potential PET-MAD searched, at 0 K with static nuclei. One-shot HSE06 is HSE06's energy and levels on r²SCAN+rVV10's orbitals, without self-consistency. r²SCAN+rVV10's adsorption energies of water, with no vibrations, against 10 heats measured on oxides' powders: 39% off on average (our mark is 25%), and 10 are too large in size; the changes between them are 59% off (mark 50%), and 26 of 33 go the right way. This missed our marks. r²SCAN+rVV10's adsorption energies of water and ammonia, with no vibrations, against 6 from thermal desorption off single faces of TiO2 and MgO: 24% off on average (our mark is 25%), and 5 are too large in size; the changes between them are 40% off (mark 50%), and 6 of 6 go the right way. This met our marks. r²SCAN+rVV10's surface energies with water, against 7 measured on powders: 62% off on average (our mark is 25%), and 0 are too large in size; the changes between them are 92% off (mark 50%), and 13 of 17 go the right way. This missed our marks. A search with twice the effort, from another seed, found a lower form, by over 0.02 J/m², in 3 of 34 films with an ending or moved ions that keep their phase. The largest gain was 0.09 J/m², or 8% of their mean surface energy. The records give the forms so found, but a film with no such start may have missed as much."], "members": [{"member": "n = 1", "r²SCAN+rVV10": 193.3, "r²SCAN": 151.4, "PBEsol": 151.9, "LDA": 172.3, "one-shot HSE06": 131.2}, {"member": "n = 3", "note": "Some of its molecules are on no cation, and its levels depend on how those are turned, so they aren't compared.", "r²SCAN+rVV10": 78.0, "r²SCAN": 59.2, "PBEsol": 58.5, "LDA": 33.5, "one-shot HSE06": 60.8}], "agreement": {"margin": 3.0, "all methods": {"on_each_member's_sign": {"agree": 2, "disagree": 0}, "on_each_pair's_order": {"agree": 1, "disagree": 0}}, "r²SCAN against r²SCAN+rVV10": {"on_each_member's_sign": {"agree": 2, "disagree": 0}, "on_each_pair's_order": {"agree": 1, "disagree": 0}, "mean_difference": -30.4, "mean_absolute_difference_as_percent_of_the_mean_size": 22.4, "mean_absolute_difference_in_changes_between_members_as_percent_of_their_mean_size": 20.0}, "PBEsol against r²SCAN+rVV10": {"on_each_member's_sign": {"agree": 2, "disagree": 0}, "on_each_pair's_order": {"agree": 1, "disagree": 0}, "mean_difference": -30.5, "mean_absolute_difference_as_percent_of_the_mean_size": 22.4, "mean_absolute_difference_in_changes_between_members_as_percent_of_their_mean_size": 19.0}, "LDA against r²SCAN+rVV10": {"on_each_member's_sign": {"agree": 2, "disagree": 0}, "on_each_pair's_order": {"agree": 1, "disagree": 0}, "mean_difference": -32.8, "mean_absolute_difference_as_percent_of_the_mean_size": 24.1, "mean_absolute_difference_in_changes_between_members_as_percent_of_their_mean_size": 20.4}, "one-shot HSE06 against r²SCAN+rVV10": {"on_each_member's_sign": {"agree": 2, "disagree": 0}, "on_each_pair's_order": {"agree": 1, "disagree": 0}, "mean_difference": -39.7, "mean_absolute_difference_as_percent_of_the_mean_size": 29.2, "mean_absolute_difference_in_changes_between_members_as_percent_of_their_mean_size": 38.9}}}, {"quantity": "the energy of the change from the bare film, against free NH3 at 0 K, in eV for each (NH3 taken up)", "methods_and_checks": ["Single points, in VASP unless another code is named, on r²SCAN+rVV10 structures that the learned potential PET-MAD searched, at 0 K with static nuclei. One-shot HSE06 is HSE06's energy and levels on r²SCAN+rVV10's orbitals, without self-consistency. r²SCAN+rVV10's adsorption energies of water, with no vibrations, against 10 heats measured on oxides' powders: 39% off on average (our mark is 25%), and 10 are too large in size; the changes between them are 59% off (mark 50%), and 26 of 33 go the right way. This missed our marks. r²SCAN+rVV10's adsorption energies of water and ammonia, with no vibrations, against 6 from thermal desorption off single faces of TiO2 and MgO: 24% off on average (our mark is 25%), and 5 are too large in size; the changes between them are 40% off (mark 50%), and 6 of 6 go the right way. This met our marks. r²SCAN+rVV10's surface energies with water, against 7 measured on powders: 62% off on average (our mark is 25%), and 0 are too large in size; the changes between them are 92% off (mark 50%), and 13 of 17 go the right way. This missed our marks. A search with twice the effort, from another seed, found a lower form, by over 0.02 J/m², in 3 of 34 films with an ending or moved ions that keep their phase. The largest gain was 0.09 J/m², or 8% of their mean surface energy. The records give the forms so found, but a film with no such start may have missed as much."], "members": [{"member": "n = 1", "r²SCAN+rVV10": -0.864, "r²SCAN": -0.749, "PBEsol": -0.638, "LDA": -0.854, "one-shot HSE06": -0.726}, {"member": "n = 3", "note": "Some of its molecules are on no cation, and its levels depend on how those are turned, so they aren't compared.", "r²SCAN+rVV10": -0.749, "r²SCAN": -0.619, "PBEsol": -0.586, "LDA": -0.84, "one-shot HSE06": -0.524}], "agreement": {"margin": 0.03, "all methods": {"on_each_member's_sign": {"agree": 2, "disagree": 0}, "on_each_pair's_order": {"agree": 0, "disagree": 0, "too_close_to_tell": 1}}, "r²SCAN against r²SCAN+rVV10": {"on_each_member's_sign": {"agree": 2, "disagree": 0}, "on_each_pair's_order": {"agree": 1, "disagree": 0}, "mean_difference": 0.122, "mean_absolute_difference_as_percent_of_the_mean_size": 15.2, "mean_absolute_difference_in_changes_between_members_as_percent_of_their_mean_size": 13.0}, "PBEsol against r²SCAN+rVV10": {"on_each_member's_sign": {"agree": 2, "disagree": 0}, "on_each_pair's_order": {"agree": 1, "disagree": 0}, "mean_difference": 0.195, "mean_absolute_difference_as_percent_of_the_mean_size": 24.1, "mean_absolute_difference_in_changes_between_members_as_percent_of_their_mean_size": 54.8}, "LDA against r²SCAN+rVV10": {"on_each_member's_sign": {"agree": 2, "disagree": 0}, "on_each_pair's_order": {"agree": 0, "disagree": 0, "too_close_to_tell": 1}, "mean_difference": -0.0405, "mean_absolute_difference_as_percent_of_the_mean_size": 6.3, "mean_absolute_difference_in_changes_between_members_as_percent_of_their_mean_size": 87.8}, "one-shot HSE06 against r²SCAN+rVV10": {"on_each_member's_sign": {"agree": 2, "disagree": 0}, "on_each_pair's_order": {"agree": 1, "disagree": 0}, "mean_difference": 0.181, "mean_absolute_difference_as_percent_of_the_mean_size": 22.5, "mean_absolute_difference_in_changes_between_members_as_percent_of_their_mean_size": 75.7}}}, {"quantity": "the mean surface stress, in N/m", "methods_and_checks": ["Single points, in VASP unless another code is named, on r²SCAN+rVV10 structures that the learned potential PET-MAD searched, at 0 K with static nuclei. One-shot HSE06 is HSE06's energy and levels on r²SCAN+rVV10's orbitals, without self-consistency. It hasn't been checked against measurements. A search with twice the effort, from another seed, found a lower form, by over 0.02 J/m², in 3 of 34 films with an ending or moved ions that keep their phase. The largest gain was 0.09 J/m², or 8% of their mean surface energy. The records give the forms so found, but a film with no such start may have missed as much."], "members": [{"member": "n = 1", "r²SCAN+rVV10": 1.26}, {"member": "n = 3", "note": "Some of its molecules are on no cation, and its levels depend on how those are turned, so they aren't compared.", "r²SCAN+rVV10": 1.34}]}]}